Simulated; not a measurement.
{"formula": "Co5Ni4", "space_group": "I4/mmm", "property": "surface energy and work function", "of": {"face": "(1 0 0)", "termination": "Co2Ni, with CoNi2 at 1.22 Å beneath it as cut"}, "method": {"name": "r²SCAN on a slab", "program": "dft", "known_error": "In our r²SCAN tests on four faces of Fe and Ni, work functions were 0.25 to 1.0 eV too low, and Fe's mean surface energy matched measurement; other magnets' are untested."}, "notes": ["The slab was started in the crystal's magnetic order, and no other was tried at the face.", "The surface stress is rough: in our test on one face of a metal, it went from 0.8 to 1.9 N/m with the mesh and the thickness.", "The moments are sizes, for each element's outermost atoms, however deep those lie. Each is within a sphere whose radius is about 0.4 of its atom's shortest bond, so a change in that bond at the face changes the value by that alone.", "The cut breaks 54.1 Co–Ni (2.46 to 2.47 Å) and 15.4 Co–Co (2.48 Å) bonds per nm², for the two new faces together.", "The slab is bare and stoichiometric. A learned potential (PET-OMat) chose its cut and starting positions, from which r²SCAN relaxed it. A reconstruction may have been missed, and no other thickness was tried.", "The remaining notes are on the crystal's structure and ground state.", "r²SCAN puts the magnetic metals Cr, Fe and Co too low in energy beside many of their compounds, so one that has been made can seem unstable, most of all where that element is among its competing phases.", "r²SCAN can give a metal moments that are too large, or that the real one lacks, and can choose the wrong order."], "values": {"surface_energy_J_per_m2": 2.54, "work_function_eV": 4.44, "tensile_surface_stress_averaged_over_directions_N_per_m": 1.3, "outer_atoms_move_out_from_slab_middle_A": {"Co": -0.13, "Ni": -0.07}, "moment_within_spheres_of_topmost_atoms_μB": {"Ni": 0.95, "Co": 2.11}, "their_moment_within_spheres_in_the_crystal_μB": {"Ni": 0.7, "Co": 1.97}}, "structure": {"cell": {"a": 7.368, "c": 3.514}, "sites": [["Co", "2a", 0, 0, 0], ["Co", "8h", 0.3341, 0.3341, 0], ["Ni", "8i", 0.3337, 0, 0]], "relaxed_in": "r²SCAN", "starting_structure": "a calculated one from the Alexandria database", "slab": {"atoms": 27, "thickness_A": 11.1, "surface_cell": {"a": 3.51, "b": 7.37, "gamma": 90.0}}}, "ground_state": {"method": "r²SCAN", "program": "dft", "energy_above_hull_meV_per_atom": 24, "magnetic_order": "ferromagnetic"}, "notes_on_the_results": {"notes": ["Another cut of this face gives 2.66 J/m²."]}, "run_times": {"this_property": ["The learned potential PET-OMat, first guess at the structure, which DFT may not use (9 atoms): 10 s on 4 vCPUs (AMD EPYC).", "The learned potential PET-OMat, screening and relaxations of candidate slabs, 3 runs (at most 96 atoms): from 52 s (1 face) to 74 s (13 faces) on 16 vCPUs (Intel Xeon), summing to 3.1 min.", "r²SCAN relaxation in a fixed cell, 2 runs (spin-polarised, cell with vacuum): 47 s (27 atoms, 55 k-points, 5 steps) and 4.3 min (54 atoms, 25 k-points, 4 steps) on 16 vCPUs.", "r²SCAN relaxation in a fixed cell (18 atoms, 121 k-points, spin-polarised, cell with vacuum, 5 steps): 3.0 min on 4 vCPUs (Intel Xeon 6975P-C).", "r²SCAN single point, 5 runs (spin-polarised): from 53 s (18 atoms, 256 k-points, cell with vacuum) to 3.4 min (54 atoms, 64 k-points, cell with vacuum) on 16 vCPUs (AMD EPYC), summing to 9.5 min.", "r²SCAN single point (9 atoms, 2,112 k-points, spin-polarised): 2.7 min on 4 vCPUs (Intel Xeon 6975P-C).", "r²SCAN relaxation in a fixed cell (54 atoms, 30 k-points, spin-polarised, cell with vacuum, 4 steps): 4.1 min on 16 vCPUs (Intel Xeon).", "r²SCAN single point, 2 runs (spin-polarised): 4.2 min (18 atoms, 1,152 k-points) and 6.2 min (54 atoms, 64 k-points, cell with vacuum) on 16 vCPUs (Intel Xeon).", "Together these used 9.0 vCPU-hours.", "These runs were for 4 cuts of its faces together."]}}